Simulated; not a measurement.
{"series": "Crystals of M2(C7H17N2)2H4 (C7H17N2 is CN(C)CC(C)(C)C[NH-])", "what_changes": "the metal M, or the crystal's form", "about": "These values are gathered from the members' own records, and the series may have further members that aren't given here. A pair of members is compared in the methods that have both. The methods disagree on it if two put it in opposite orders, each by more than any stated margin, and it's otherwise too close to tell if one is within that margin. Signs are counted likewise. A percentage is null where the mean size is within the margin. Agreement between methods doesn't show that they're right.", "quantities": [{"quantity": "the static energy of sublimation, in kJ/mol", "methods_and_checks": ["Plane-wave PAW DFT in VASP 6.6.1, at 520 eV, without spin–orbit coupling. rev-vdW-DF2 relaxed the crystal, with its cell and in its starting symmetry unless a mode at Γ proved clearly unstable, and the free molecule. r²SCAN-D4, r²SCAN+rVV10 and, in all but the dearest crystals, PBE0-D4 are single points on those structures. The compound is taken to stay this crystal and to evaporate whole: melting, other crystal forms, the loss of a ligand and decomposition weren't calculated, so a value doesn't show that it can be sublimed. In a check against measurements, rev-vdW-DF2 met our marks for enthalpies and temperatures, but missed our mark for changes between like compounds. They're mostly halides, carbonyls, cyclopentadienyls and β-diketonates, with no amide or alkoxide. Some vibrations, single points and gases' shapes were redone after its first scores. On 69 measured crystals the enthalpy's mean error was 13% in rev-vdW-DF2, 13% in r²SCAN-D4, 19% in r²SCAN+rVV10 and 11% in PBE0-D4, with biases of +8%, +3%, +17% and +3%. Part of that is the measurements', as two of one compound differ by 13% on average, in the 39 that have several. In rev-vdW-DF2 the change between 92 like pairs was off by 14 kJ/mol (81% of its mean size), with the right sign in 40 of the 53 changes of 10 kJ/mol or more. On 29, the kelvins at which a measured pressure is reached were off by 8%, 12%, 8% and 12%, in that order of methods, and the pressures by a mean 1.0, 1.6, 1.0 and 1.7 powers of ten. For the 16 metal-organics, hypothetical packings included, log10 of the calculated pressure over the measured one averaged +1.2, +1.9, +0.1 and +2.4, and 9 M(acac)3's entropies of sublimation were 12 to 20% too high, which r²SCAN+rVV10's high enthalpies offset. Hypothetical packings were off by 24% in 25 enthalpies and 15% in 6 temperatures, in rev-vdW-DF2. The worst temperature, ZrBr4's, was off by -44%."], "members": [{"member": "Al2(C7H17N2)2H4 in P2_1/c, hypothetical, packed as its analogue in COD 4319185", "rev-vdW-DF2": 106.5, "r²SCAN-D4": 80.2, "r²SCAN+rVV10": 96.4, "PBE0-D4": 80.0}, {"member": "Ga2(C7H17N2)2H4 in P2_1/c, COD 4319185", "rev-vdW-DF2": 134.4, "r²SCAN-D4": 123.8, "r²SCAN+rVV10": 140.2, "PBE0-D4": 124.7}], "agreement": {"margin": 2.0, "all methods": {"on_each_member's_sign": {"agree": 2, "disagree": 0}, "on_each_pair's_order": {"agree": 1, "disagree": 0}}, "r²SCAN-D4 against rev-vdW-DF2": {"on_each_member's_sign": {"agree": 2, "disagree": 0}, "on_each_pair's_order": {"agree": 1, "disagree": 0}, "mean_difference": -18.5, "mean_absolute_difference_as_percent_of_the_mean_size": 15.3, "mean_absolute_difference_in_changes_between_members_as_percent_of_their_mean_size": 56.3}, "r²SCAN+rVV10 against rev-vdW-DF2": {"on_each_member's_sign": {"agree": 2, "disagree": 0}, "on_each_pair's_order": {"agree": 1, "disagree": 0}, "mean_difference": -2.15, "mean_absolute_difference_as_percent_of_the_mean_size": 6.6, "mean_absolute_difference_in_changes_between_members_as_percent_of_their_mean_size": 57.0}, "PBE0-D4 against rev-vdW-DF2": {"on_each_member's_sign": {"agree": 2, "disagree": 0}, "on_each_pair's_order": {"agree": 1, "disagree": 0}, "mean_difference": -18.1, "mean_absolute_difference_as_percent_of_the_mean_size": 15.0, "mean_absolute_difference_in_changes_between_members_as_percent_of_their_mean_size": 60.2}}}]}